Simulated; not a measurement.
{"formula": "MgMoTeO6", "space_group": "P2_12_12", "property": "point defect", "of": {"defect": "N on O's site", "site": ["O", "4c", 0.2346, 0.1733, 0.2068]}, "method": {"name": "r²SCAN+rVV10 supercell at one k-point, searched from several starting structures in PBEsol, corrected for its size, and set against HSE06's band edges", "program": "VASP 6.6.1, with our DFT code for the band edges and the permittivity, and pydefect 0.10.1 for the correction", "known_error": "Twenty-four acceptors' levels were 0.26 eV from measured ones on average, and mostly too deep; formation energies were 0.5 eV off for Schottky and Frenkel pairs, nearly all in halides, and a like calculation of neutral oxygen vacancies was 0.8 eV off."}, "notes": ["Charges from +3 to −1 were calculated, in a supercell of 72 atoms whose images lie 10.3 Å apart. There, at one mean-value k-point, away from Γ, VASP relaxed 18 defect structures with PBEsol, and then, with r²SCAN+rVV10, the best at each charge that the defect held. A relaxation stops, often at its first step in the second functional, once it is predicted to gain under 4 meV more in the first or 8 meV in the second, and that gain is counted. One that runs out of steps may have up to 50 meV left. The size correction (after Kumagai and Oba) uses a static permittivity of 6 to 21 by axis. Of three sites it is on the one that is lowest at a charge of −1, by 0.30 and 0.67 eV in PBEsol. Its other charges were started only there, and on another site its levels may differ.", "N₂ and O₂ are taken as no richer than at 1000 K and 1 bar, and all else is at 0 K.", "The remaining notes are on the crystal's structure and ground state.", "In a wide-gap oxide of Ti, V, Nb, Ta, Mo or W, the gap in r²SCAN+rVV10 is typically 0 to 15% below the measured edge of absorption, by our tests."], "caution": "Some of these results are doubtful; see the notes after them.", "values": {"host_band_gap_eV": 4.19, "stable_charges": [3, 1, 0, -1], "further_charges_may_be_stable": true, "transition_levels": [{"charges": "+3/+1", "above_valence_band_eV": 0.99, "below_conduction_band_eV": 3.2}, {"charges": "+1/0", "above_valence_band_eV": 1.24, "below_conduction_band_eV": 2.96}, {"charges": "0/-1", "above_valence_band_eV": 1.39, "below_conduction_band_eV": 2.8}], "formation_energy_with_fermi_level_at_valence_band_top_eV": {"+3": 0.81, "+2": 1.89, "+1": 2.79, "0": 4.02, "-1": 5.41}, "formation_energy_with_fermi_level_in_mid_gap_eV": 3.32, "growth_for_these_energies": {"favours_the_defect": "most", "chemical_potentials_from_elements_at_0_K_eV": {"N": -1.03, "O": -1.68}, "in_equilibrium_with": ["the phases into which the crystal would decompose, in its place", "N₂ gas at 1000 K and 1 bar", "elemental Te", "solid TeO₂ from the Materials Project"]}, "unpaired_electrons": {"+3": 2, "+1": 0, "0": 1, "-1": 0}, "capture_of_a_carrier": {"charge_before": 0, "captures": "electron", "zero_phonon_line_eV": 2.8, "relaxation_energy_eV": 0.82, "mean_phonon_energy_meV": 65, "huang_rhys_factor": 12.6, "classical_barrier_to_nonradiative_capture_eV": 1.19, "emission_peak_if_radiative_eV": 1.98, "emission_width_at_300_K_eV": 0.59}}, "structure": {"cell": {"a": 5.02, "b": 5.255, "c": 8.816}, "sites": [["Mg", "2a", 0, 0, 0.0317], ["Mo", "2b", 0, 0.5, 0.6889], ["Te", "2b", 0, 0.5, 0.2465], ["O", "4c", 0.1492, 0.2831, 0.5721], ["O", "4c", 0.2233, 0.671, 0.1065], ["O", "4c", 0.2346, 0.1733, 0.2068]], "relaxed_in": "r²SCAN+rVV10", "starting_structure": "a measured one from the Crystallography Open Database"}, "ground_state": {"method": "r²SCAN+rVV10", "program": "our DFT code", "energy_above_hull_meV_per_atom": 11, "magnetic_order": "none"}, "notes_on_the_results": {"notes": ["Aligned by the mean electrostatic potential, HSE06's valence-band top lies 0.55 eV below r²SCAN+rVV10's, and its conduction-band bottom 0.33 eV above r²SCAN+rVV10's, whose gap is 3.31 eV with the supercell's settings. These values leave out spin–orbit coupling, which narrows the ground state's gap by 0.03 eV. Unless it is said below, a deep level stays put while those edges move, so its depth changes by that edge's shift.", "The level (+3/+1) takes more than one electron at once, but there the charge +2 lies 0.09 eV higher, so near that a negative U isn't shown.", "At a charge of −1, it has 1 Mo at 1.83 Å, 1 Te at 1.99 Å and 1 Mg at 2.17 Å, where O had 1 Mo at 1.86 Å, 1 Te at 2.11 Å and 1 Mg at 2.14 Å. At a charge of 0, with one unpaired electron and 56% of the atoms' spin on one N, it has 1 Mo at 1.91 Å, 1 Te at 2.06 Å and 1 Mg at 2.22 Å, where O had 1 Mo at 1.86 Å, 1 Te at 2.11 Å and 1 Mg at 2.14 Å. At a charge of +1, it has 1 Mo at 1.87 Å, 1 Te at 1.93 Å and 1 Mg at 2.25 Å, where O had 1 Mo at 1.86 Å, 1 Te at 2.11 Å and 1 Mg at 2.14 Å, and 3 O atoms have moved 0.6 to 0.8 Å towards the defect's site. At a charge of +3, with two unpaired electrons and 80% of the atoms' spin on one N and one O, it has 1 O at 1.24 Å, where O had 1 Mo at 1.86 Å, 1 Te at 2.11 Å and 1 Mg at 2.14 Å (of which 1 Mg is now 2.66 Å away, 1 Mo is now 2.07 Å away and 1 Te is now 2.51 Å away), and lies 0.4 Å off the site, and one O atom has moved 1.2 Å towards the defect's site.", "These energies put the crystal 11 meV per atom above its competing phases of other formulas, which is within the functional's error, so it is taken as level with them, which narrows the chemical potentials' range or fixes them.", "At a charge of 0 the defect can capture an electron from the conduction-band bottom, which frees 2.80 eV. The atoms then move, by 2.2 amu^½ Å in mass-weighted distance, and give 0.82 eV to phonons, so the emission peaks at 1.98 eV. Of that relaxation, 0.32 eV is the correction for the cell's size, mostly for the ions' polarisation beyond it. The motion and its forces are only those within the cell. By the forces that set off that motion, the phonons' mean energy is 65 meV, and so the Huang–Rhys factor is 13. That makes the band 0.54 eV wide at half its height in the cold, and 0.59 eV at 300 K. The two states' parabolas cross 1.2 eV up, which is the classical barrier to capture without light. Any error in HSE06's gap passes into these energies. Stiff modes rule the phonons' mean energy, so the Huang–Rhys factor is a lower bound. The electron is taken from its band's edge, though by this method it first traps itself in this crystal, by 0.62 eV, which would lower the zero-phonon line by as much. In our tests in GaN, this method's emission peaks were 0.15 to 0.9 eV too low.", "At a charge of +3 at least one starting structure didn't settle, or rearranged the whole cell, and is left out.", "The charge 0 is stable by only 0.08 eV, which is within this method's error, so it may not be stable at all. Each charge's spin was chosen at a k-point that splits degenerate levels, and in PBEsol unless another came close there, so a higher one may be the true one. Only the nearest neighbours are listed, so longer bonds may be left out. In such a compound of Mo, HSE06's gap may be too wide as well as too narrow, and the levels' depths err with it. The edges' error also passes into the formation energies of charged states, and of those with a shallow or localised carrier."]}, "run_times": {"this_property": ["Our DFT code, r²SCAN single point, 2 runs (18 atoms): 19 s (48 k-points) and 27 s (150 k-points) on 4 vCPUs (AMD EPYC).", "Our DFT code, r²SCAN single point with band energies (18 atoms, 48 k-points, bands at 72 k-points): 12 s on 16 vCPUs (AMD EPYC).", "Our DFT code, r²SCAN single point with band energies, 3 runs (18 atoms): from 19 s (48 k-points, bands at 27 k-points) to 22 s (72 k-points, bands at 4 k-points) on 4 vCPUs (AMD EPYC), summing to 63 s.", "Our DFT code, HSE06 single point with band energies (18 atoms, 24 k-points, bands at 6 k-points): 81 s on 16 vCPUs (AMD EPYC).", "Our DFT code, r²SCAN DFPT Γ-point phonons, permittivity and Born charges with their ground state (18 atoms, 48 k-points, further k-points of its own for the field's response): 58 s on 16 vCPUs (AMD EPYC).", "pydefect, finite-size charge corrections, 21 runs: 2 to 3 s each on 4 vCPUs, summing to 43 s.", "Its runs, timed or not, include those on the perfect crystal, and any on an element, but not those behind its hull of competing phases."]}}